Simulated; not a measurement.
{"formula": "Li2O2", "space_group": "P6_3/mmc", "property": "barrier to an ion's migration", "of": {"ion": "Li", "charge": 1, "mechanism": "interstitial", "path": "the easiest"}, "method": {"name": "HSE06 in a supercell, on paths from nudged elastic bands in the learned potential PET-MAD", "program": "The DFT code, with UPET 0.3.1 and ASE 3.30 for the paths", "known_error": "In our tests on 21 barriers of charged defects in insulators, nearly all of them vacancies, HSE06 missed the measured one by 0.16 eV on average and was too low in 17, where r²SCAN missed by 0.13 eV."}, "notes": ["The barrier is the least energy, above the lowest form of one isolated interstitial, at which the hops that were found join into an endless path. The energy to make the interstitial, its binding to other defects, and zero-point motion are left out.", "The supercell has 72 atoms and repeats every 9.3 Å, with the crystal's lattice held. The interstitial is made by adding Li⁺, against a uniform background charge, so no polaron goes with it. The lattice is r²SCAN's, and HSE06's own could give another barrier. The potential has no notion of charge, so its own energies may be those of another charge.", "The potential's own values, the hops' lengths and the size corrections come from structures that the learned potential PET-MAD relaxed and DFT didn't. The potential was trained on r²SCAN, and has no notion of charge.", "Each energy has its own size correction, for the strain between the defect and its periodic copies, which the potential finds in a cell of 288 atoms.", "HSE06 samples the supercell's whole zone with one special k-point.", "An element's sites are numbered in the order in which the structure lists them.", "Fixed settings of the search for hops, unless a run says otherwise: BFGS relaxes the defect's forms to 0.015 eV/Å or for 150 steps, whichever comes first. A band starts with 5 to 9 images between its ends, and has springs of 1 eV/Å² and the improved tangent. FIRE moves it to 0.3 eV/Å or for 25 steps, and then, with its top image climbing and looser limits for the others, to 0.04 eV/Å or for 80 steps. A band that passes a resting place is split there. A top image that hasn't settled is then moved on its own, by BFGS. A hop is given up if its ends relax to other places, if over 0.12 eV/Å is left on its top image, or if an atom jumps over 2.2 Å between images. In a larger cell BFGS relaxes each form and saddle to 0.01 eV/Å or for 110 steps, with a saddle kept from moving along its band. Any band still running 120 minutes into the search is stopped, and so is any relaxation at 180 minutes.", "Fixed settings of DFT's correction of a hop: it takes up to 10 quasi-Newton steps, which start from the potential's force constants and move no atom over 0.2 Å. They end once the next is predicted to change the energy by under 0.02 eV, or 0.06 after the last that is allowed, and that change is added. A saddle whose first forces reach 0.15 eV/Å (rms) is also tested by a step off it, if any step is left. HSE06 takes its own such steps after the semilocal functional's, from that one's geometry and force constants wherever it has settled the cell.", "The remaining notes are on the crystal's structure and ground state.", "The gap in r²SCAN is typically 20 to 30% too narrow, by our tests."], "caution": "Some of these results are doubtful; see the notes after them.", "structure": {"cell": {"a": 3.112, "c": 7.595}, "sites": [["Li", "2a", 0, 0, 0], ["Li", "2c", "1/3", "2/3", 0.25], ["O", "4f", "1/3", "2/3", 0.6494]], "relaxed_in": "r²SCAN", "starting_structure": "a calculated one from the Materials Project"}, "values": {"barrier_eV": 0.33, "path_crosses_the_crystal": "in all three directions", "hops_calculated_in_DFT": [{"between": "form A and form A", "atoms_move_by_Å": [1.95, 1.95, 1.05, 1.05], "saddle_above_the_lowest_form_eV": 0.33}], "energy_above_the_lowest_form_eV": {"form A": 0.0, "form B": 0.05}, "neighbours_of_the_ion_that_moves_farthest": {"at_the_limiting_saddle": "3 O at 1.75 to 1.82 Å and 4 Li at 2.13 to 2.45 Å", "nearest_other_atom_there": "O at 2.64 Å", "nearest_O_there_had_they_not_moved": "1.60 to 1.79 Å"}, "size_correction_in_the_barrier_eV": -0.02, "by_the_learned_potential_alone": {"barrier_eV": 0.36, "energies_along_the_limiting_hop_without_size_correction_eV": [0.0, 0.07, 0.26, 0.38, 0.26, 0.06, 0.0], "limiting_hop_bows_by_Å": 0.2}}, "measured": ["The measured activation energy for migration of its Li atoms is 0.95 eV, an activation energy that may include making the defects, from 423 to 473 K, from the ionic conductivity, on a polycrystal (quoted by Dunst et al., Energy & Environmental Science, 2014).", "An activation energy can include the energy of making or freeing the defect that moves, and is a mean over the paths that are taken."], "ground_state": {"method": "r²SCAN", "program": "dft", "energy_above_hull_meV_per_atom": 0, "magnetic_order": "none"}, "notes_on_the_results": {"notes": ["As the potential relaxes it, without DFT, the interstitial can rest in several forms. Form A is a pair of Li atoms 2.17 Å apart, in place of one on a site of Li2. Form B, which is 0.01 eV higher, is at (0.00, 0.00, 0.25), with 6 O at 1.91 Å and 5 Li at 2.00 to 2.21 Å.", "For comparison, r²SCAN by the DFT code puts the limiting saddle 0.35 eV above the same form of the interstitial, with the same correction for the cell's size, where HSE06 has 0.33.", "On the interstitial as r²SCAN had relaxed it, HSE06 found forces of 0.48 eV/Å (rms), and took 1 step, which moved atoms by up to 0.03 Å. On the saddle as r²SCAN had relaxed it, HSE06 found forces of 0.48 eV/Å (rms), and took 1 step, which moved atoms by up to 0.03 Å.", "In the supercell the potential has 0.38 eV for the saddle that limits its own easiest path, and on the same structures, with no atom moved, a second potential, PET-OMat, has 0.41 eV.", "The search follows a limited number of forms and hops, and can miss a lower path. Of 10 candidate hops, 9 were followed to a saddle, and 2 of those proved to be several hops in a row."]}, "run_times": {"this_property": ["HSE06 single point, 8 runs: from 6 s (8 atoms, 108 k-points) to 18 s (73 atoms, 1 k-point, charged cell) on 16 vCPUs (AMD EPYC), summing to 1.9 min.", "r²SCAN single point, 8 runs: from 2 s (8 atoms, 108 k-points) to 6 s (73 atoms, 1 k-point, charged cell) on 4 vCPUs (AMD EPYC), summing to 40 s.", "The learned potential PET-MAD, relaxations and nudged elastic bands for an interstitial's hops (73 atoms, at least 9 paths, minima and saddles relaxed again with 289 atoms): 14 min on 16 vCPUs (AMD EPYC).", "The learned potential PET-MAD, finite-difference Hessian to precondition DFT's steps, 3 runs (73 atoms): 49 to 52 s each on 4 vCPUs (Intel Xeon), summing to 2.5 min.", "Together these used 4.5 vCPU-hours."]}}